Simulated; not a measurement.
{"title": "Self-diffusion of Ti in TiSi₂, by Ti vacancies", "series": ["Guests in TiSi₂, on the Ti site"], "method": "Plane-wave PAW DFT in our DFT code, in a neutral periodic cell of the ideal crystal, of fixed size, at 0 K, with no zero-point energy or spin–orbit coupling. The learned potential PET-OMat-S 1.0 proposed starting structures, and gives none of the values. r²SCAN relaxed them with quicker settings: a 2×2×2 k-mesh, a smearing of 0.2 eV, coarser grids, larger cores for a host's late metals, and plane waves that fade out around 390 eV. r²SCAN's energies are single points at those structures, on a 6×6×5 mesh (interpolated from a coarser one) with that cutoff at 390 eV and a search for lower electronic and magnetic states, and are extrapolated from a smearing of 0.1 eV to none. PBEsol, RPBE and optB86b-vdW gave single points on the coarse mesh, with spin only where r²SCAN has moments and with those structures stretched to each one's own lattice, and take r²SCAN's correction for the mesh.", "search": "The potential found 18 forms and tried 87 paths between them. r²SCAN then made 16 relaxations, screened the saddles that could matter by single points, and made 9 climbing-image elastic bands, from bent starts. No saddle's vibrations were calculated. The search allows one vacancy, within 5.8 Å of the guest, and at most one host atom on a wrong site, so it leaves out clusters of vacancies. This is diffusion through the perfect lattice, while in a real film grain boundaries are often much faster.", "definitions": "The guest is one marked atom of the host's. The migration barrier is the highest saddle of the lowest path found on which the guest can travel without end, over the defect's lowest form. The activation energy also has the cost of making the vacancy. A removed host atom goes to a reservoir at either of two limits. Each is where the host meets that pure element (hexagonal close-packed Ti; diamond-cubic Si) or, if that comes first, where the other element's vacancies cost nothing. Each method has its own limits, which are named as in r²SCAN. These are outer bounds, which ignore antisites, the host's other compounds and any that the guest would form. A relaxation volume is by how much the defect would swell the crystal at a fixed shape (which the bulk modulus also assumes), and directions are on the conventional cell's three axes.", "known_errors": "Against measurements, the main method's activation energies with equilibrium vacancies, taken at a pure element's chemical potential or midway between the two and not at these records' narrower limits, were 51% off on average (2.25 eV, and at worst 101% too high, for Mo in MoSi₂) for 10 cases in TiC, ZrC, NbC, NiAl, MoSi₂, TiSi₂, CoSi₂ and TiN, and 9 were too high. That misses our mark for the values. The other functionals erred alike. The cell's size and the search's limits explain a part. The rest, which wasn't tested, is probably that real samples are off stoichiometry, and diffuse by clusters of defects or along boundaries. So diffusion in a real film may be many decades faster. The barrier wasn't checked apart from the other terms. In tests, a final mesh 1.6 times as dense moved 9 barriers by 0.01 eV on average (0.4% of their size, and 0.03 eV at most), and 21 vacancies' formation energies by 0.03 eV on average (1.4% of their size, and 0.13 eV at most). Cells of twice the size moved 14 barriers by 0.09 eV on average (3.0% of their size, and 0.39 eV at most), and 12 vacancies' formation energies by 0.07 eV on average (2.3% of their size, and 0.29 eV at most). VASP in our DFT code's place moved 7 barriers by 0.01 eV on average (0.3% of their size, and 0.02 eV at most), and 4 vacancies' formation energies by 0.01 eV on average (0.3% of their size, and 0.02 eV at most). The search can miss a lower path or form. Of 53 routes that a test searched again, twice as hard and with other potentials, 4 ended with a saddle or a resting form over 0.1 eV lower, and 2 with one that much higher, by up to 23% of the barrier. ", "doubts": ["Some of these results are doubtful; see the notes after them."], "host": {"name": "TiSi₂", "structure": "the C54 phase", "space_group": "Fddd (70)", "r²SCAN lattice constants, Å": [4.779, 8.227, 8.523], "r²SCAN bulk modulus, GPa": 151, "supercell": "96 sites, at least 11.85 Å from their images", "formation energy, eV per atom": {"r²SCAN": -0.53, "PBEsol": -0.67, "RPBE": -0.52, "optB86b-vdW": -0.55}, "r²SCAN mean Bader charges, e": {"Ti": 1.25, "Si": -0.62}, "r²SCAN chemical potentials, in eV from the pure elements'": {"Ti-rich": {"Ti": 0.0, "Si": -0.79}, "Si-rich": {"Ti": -1.59, "Si": 0.0}}}, "values": {"migration barrier, eV": {"r²SCAN": 3.84, "PBEsol": 3.85, "RPBE": 3.57, "optB86b-vdW": 3.69}, "vacancy's formation energy, eV": {"against pure Ti": {"r²SCAN": 4.16, "PBEsol": 4.15, "RPBE": 3.81, "optB86b-vdW": 3.96}, "Ti-rich": {"r²SCAN": 4.16, "PBEsol": 4.15, "RPBE": 3.81, "optB86b-vdW": 3.96}, "Si-rich": {"r²SCAN": 2.57, "PBEsol": 2.14, "RPBE": 2.26, "optB86b-vdW": 2.3}}, "activation energy with equilibrium vacancies, eV": {"Ti-rich": {"r²SCAN": 7.99, "PBEsol": 8.0, "RPBE": 7.37, "optB86b-vdW": 7.65}, "Si-rich": {"r²SCAN": 6.41, "PBEsol": 5.99, "RPBE": 5.83, "optB86b-vdW": 6.0}}, "directions": "That barrier is for travel along [0 1 1] or any equivalent. A vacancy that goes further than 5.8 Å from the guest wasn't tried, and might open more directions at that barrier."}, "rates": {"about": "Each is log₁₀ of a rate in s⁻¹, as ν exp(−E/kT) with that functional's energy. ν is 6 THz, the frequency in a sine-shaped well of the limiting hop's r²SCAN height, length and mass. That leaves out the entropy and the number of equivalent hops, which can add two or more decades, and an error of 0.1 eV is 0.75 decades at 400 °C.", "one vacancy's passages over the highest saddle": {"100 °C": {"r²SCAN": -39.1, "PBEsol": -39.2, "RPBE": -35.4, "optB86b-vdW": -37.1}, "400 °C": {"r²SCAN": -16.0, "PBEsol": -16.1, "RPBE": -13.9, "optB86b-vdW": -14.9}, "800 °C": {"r²SCAN": -5.2, "PBEsol": -5.3, "RPBE": -4.0, "optB86b-vdW": -4.6}}}, "the lowest form, in r²SCAN": {"form": "The guest is on a site of Ti, 0.02 Å from its centre. Empty site: Ti (4.8 Å from the guest).", "guest's nearest atoms' distances, Å": {"Si": [2.54, 2.54, 2.56, 2.56, 2.72, 2.72, 2.76, 2.76, 2.77, 2.77], "Ti": [3.17, 3.17, 3.2, 3.2]}, "guest's Bader charge, e": 1.24, "guest's Bader volume, Å³": 9.7, "guest's moment, μB": 0.0, "relaxation volume, Å³": -3.1, "atoms around the guest (x y z from it, Å)": "Si 1.18 -0.71 2.14; Si 1.18 0.71 -2.14; Si -1.22 -0.72 -2.13; Si -1.22 0.72 2.13; Si 2.36 -1.35 0.02; Si 2.36 1.35 -0.02; Si -2.41 1.34 0.00; Si -2.41 -1.34 0.00; Si -0.01 2.77 0.00; Si -0.01 -2.77 0.00; Ti 1.20 2.03 2.12; Ti 1.20 -2.03 -2.12; Ti -1.21 -2.06 2.13; Ti -1.21 2.06 -2.13"}, "the highest saddle, in r²SCAN": {"on a hop in which": "an atom of Ti moves 3.27 Å", "that atom's nearest atoms' distances, Å": {"Si": [2.39, 2.4, 2.47, 2.47, 3.03, 3.06]}, "guest's nearest atoms' distances, Å": {"Si": [2.53, 2.54, 2.55, 2.55, 2.59, 2.7, 2.71, 2.73, 2.77, 2.82], "Ti": [3.15, 3.17, 3.23, 3.26]}, "guest's Bader charge, e": 1.23, "guest's Bader volume, Å³": 9.6, "guest's moment, μB": 0.0, "relaxation volume, Å³": 5.4, "atoms around the guest (x y z from it, Å)": "Si -1.16 -0.75 -2.12; Si 1.24 -0.62 2.13; Si 1.24 0.69 -2.12; Si -1.17 0.74 2.14; Si 2.14 -1.45 -0.07; Si -2.36 1.32 0.01; Si 2.43 1.21 0.03; Si -2.37 -1.35 0.00; Si 0.04 2.77 -0.01; Si -0.01 -2.82 -0.04; Ti -1.13 -2.05 2.12; Ti -1.16 2.04 -2.13; Ti 1.22 2.10 2.13; Ti 1.20 -2.09 -2.20"}, "path": {"about": "Energies here are r²SCAN's with the quicker settings, over form A, which is the lowest with the final ones. These hops can be repeated without end, and each round advances the guest by 2.96 Å along [0 1 1] on average.", "forms": {"A": {"energy, eV": 0.0, "form": "The guest is on a site of Ti, 0.02 Å from its centre. Empty site: Ti (4.8 Å from the guest)."}, "B": {"energy, eV": 0.0, "form": "The guest is on a site of Ti, 0.03 Å from its centre. Empty site: Ti (4.6 Å from the guest)."}, "C": {"energy, eV": 0.0, "form": "The guest is on a site of Ti, 0.01 Å from its centre. Empty site: Ti (4.8 Å from the guest)."}, "D": {"energy, eV": 0.0, "form": "The guest is on a site of Ti, 0.04 Å from its centre. Empty site: Ti (3.2 Å from the guest)."}}, "hops": [{"from": "A", "to": "B", "in which": "an atom of Ti moves 3.27 Å", "top, eV": 3.8}, {"from": "B", "to": "C", "in which": "an atom of Ti moves 3.27 Å", "top, eV": 3.8}, {"from": "C", "to": "D", "in which": "an atom of Ti moves 3.27 Å", "top, eV": 3.8}, {"from": "D", "to": "D", "in which": "the guest moves 3.27 Å", "top, eV": 3.8}, {"from": "D", "to": "C", "in which": "an atom of Ti moves 3.27 Å", "top, eV": 3.8}, {"from": "C", "to": "B", "in which": "an atom of Ti moves 3.27 Å", "top, eV": 3.8}, {"from": "B", "to": "A", "in which": "an atom of Ti moves 3.27 Å", "top, eV": 3.8}]}, "notes_on_the_results": {"doubts": ["A host atom's hop limits the path, and atoms can take wrong sites well under its top. Cycles with two host atoms on wrong sites weren't tried, so the barrier is an upper bound."]}, "run_times": ["r²SCAN relaxation of the perfect supercell, in our DFT code (96 atoms): 31 s on 16 vCPUs (AMD EPYC).", "r²SCAN single points at the full cutoff, on the fine mesh with a search for lower electronic states, and on the coarse mesh, in our DFT code, 10 runs (95 to 96 atoms): 312 to 540 s each on 16 vCPUs (AMD EPYC).", "single points in PBEsol, RPBE, optB86b-vdW, in our DFT code, 3 runs (95 to 96 atoms): 50 to 388 s each on 8 vCPUs (AMD EPYC).", "relaxations of a reference crystal or molecule in each functional, in our DFT code, 6 runs (2 to 8 atoms): 5 to 85 s each on 8 vCPUs (AMD EPYC).", "a search for forms and paths with the learned potential PET-OMat-S 1.0, which only proposes structures (95 atoms): 1,163 s on 8 vCPUs (AMD EPYC).", "a stretch of the search for the lowest path, which is many r²SCAN relaxations and elastic bands, in our DFT code (95 atoms): 2,051 s on 16 vCPUs (AMD EPYC).", "a search for single sites' forms with the learned potential PET-OMat-S 1.0, which only proposes structures (95 atoms): 209 s on 4 vCPUs (AMD EPYC).", "r²SCAN relaxations of one site, in our DFT code (95 atoms): 107 s on 8 vCPUs (AMD EPYC)."]}